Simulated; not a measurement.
{"material": "amorphous Si₆₈Ca₂₅Zr₇ oxynitride with 5% N", "family": "silicate glasses and oxynitrides", "design": {"base": "Si", "second": "Zr", "second_percent": 7, "third": "Ca", "third_percent": 25, "fourth": null, "fourth_percent": 0, "nitrogen": 5}, "nominal_atomic_percent": {"Ca": 9.23, "N": 3.15, "O": 59.91, "Si": 25.12, "Zr": 2.59}, "method": "The learned potential PET-MAD-S 1.6 cooled 6 melts of about 100 atoms (starting temperature 3700 to 4100 K) at 82 to 90 K/ps, with its pressure corrected to DFT's, to 45% of their starting temperature, and then to 300 K in a few ps. r²SCAN+rVV10 then relaxed each glass's atoms and volume at 0 K. Springs kept the hot anions from pairing. So fast a quench leaves more disorder than a real glass has, and the composition may really crystallise or unmix. VASP then calculated the cells in r²SCAN+rVV10 at one k-point, without spin. A cell counts as relaxed if no force is over 0.15 eV/Å. A learned potential proposes how the ions follow a strain or a field, and directions in which it slides are pinned. That can leave one cell's modulus a fifth too high. The moduli are Voigt's averages, an upper bound. Neighbours are counted within 1.32 times the cation's usual distance to its three nearest anions, and their means are over the cations. The mean bond length averages each kind of bond's median. The formation energy is from the elements' crystals and molecules, whose runs had their own cutoff and k-meshes, with no correction. The electrons' responses are plain r²SCAN's. The spectrum is of independent electrons on a finer mesh, with the empty bands raised by HSE06's shift. Tauc's line is fitted where α is 30,000 to 200,000 per cm, and no gap is given where it ends well below the cells' lowest transitions. The index is at 633 nm, from ε∞ in a finite field, with that spectrum's dispersion.", "check_against_measurements": {"summary": "Against measurements on dense films and bulk glasses of oxides and oxynitrides, this method's mean error, and its root-mean-square error in a change, were: density 1% low and 5% (45 cases); Young's modulus 18% low and 21% (29 cases); index 1% high and 3% (34 cases); dielectric constant κ 3% low and 37% (76 cases); Tauc gap 13% low and 23% (31 cases, and 1 with no value). Over amorphous materials of all sorts, they were 1% high and 2% for 50 bond lengths, and 1% high and 13% for 53 coordination numbers. No formation energy or thermal conductivity was compared.", "properties": {"density": {"bar": "met", "least_change_taken_as_resolved": "12%"}, "Young's modulus": {"bar": "missed, with an error in a change of 21% (23% among films), against a bar of 11% and 64% for predicting no change", "least_change_taken_as_resolved": "26%"}, "refractive index": {"bar": "missed, with an error in a change of 4.1% among films, against a bar of 3.5% and 19% for predicting no change", "least_change_taken_as_resolved": "7%"}, "dielectric constant κ": {"bar": "missed, with an error in a change of 37% (45% among films), against a bar of 15% and 90% for predicting no change", "least_change_taken_as_resolved": "57%"}, "Tauc gap": {"bar": "missed, with an error in a change of 23%, against a bar of 9% and 39% for predicting no change", "least_change_taken_as_resolved": "26%"}, "mean bond length": {"bar": "missed, with an error in a change of 2.7% among films, against a bar of 2% and 22% for predicting no change", "least_change_taken_as_resolved": "4%"}, "mean coordination number": {"bar": "missed, with an error in a change of 13% (15% among films), against a bar of 10% and 69% for predicting no change", "least_change_taken_as_resolved": "17%"}}}, "density_g_per_cm3": {"mean": 2.773, "standard_error": 0.031, "cells": 6}, "youngs_modulus_gpa": {"mean": 68.979, "standard_error": 0.996, "cells": 6}, "refractive_index": {"mean": 1.62, "standard_error": 0.011, "cells": 4}, "static_dielectric_constant": {"mean": 6.925, "standard_error": 0.315, "cells": 4}, "tauc_gap_ev": {"mean": 5.673, "standard_error": 0.174, "cells": 4}, "mean_coordination": {"mean": 4.554, "standard_error": 0.028, "cells": 6}, "mean_bond_length_angstrom": {"mean": 1.91, "standard_error": 0.006, "cells": 6}, "formation_energy_ev_per_atom": {"mean": -3.004, "standard_error": 0.017, "cells": 6}, "reuss_lower_bound_on_youngs_modulus_gpa": 54.889, "neighbours": {"Ca": {"N": {"number": 0.2, "median_distance_angstrom": 2.528}, "O": {"number": 5.491, "median_distance_angstrom": 2.382}}, "N": {"Ca": {"number": 0.55, "median_distance_angstrom": 2.528}, "Si": {"number": 2.25, "median_distance_angstrom": 1.702}, "Zr": {"number": 0.35, "median_distance_angstrom": 2.157}}, "O": {"Ca": {"number": 0.841, "median_distance_angstrom": 2.382}, "Si": {"number": 1.56, "median_distance_angstrom": 1.63}, "Zr": {"number": 0.24, "median_distance_angstrom": 2.081}}, "Si": {"N": {"number": 0.298, "median_distance_angstrom": 1.702}, "O": {"number": 3.709, "median_distance_angstrom": 1.63}}, "Zr": {"N": {"number": 0.438, "median_distance_angstrom": 2.157}, "O": {"number": 5.375, "median_distance_angstrom": 2.081}}}, "spectrum": {"note": "Near and below the gap it includes the defect states that so fast a quench leaves.", "photon_energy_ev": [4.7, 5.2, 5.7, 6.2, 6.7, 7.2, 7.7, 8.2, 8.7], "epsilon_2": [0.0, 0.003, 0.041, 0.121, 0.237, 0.475, 0.765, 1.044, 1.403]}, "notes_on_the_results": {"remarks": ["HSE06's highest filled and lowest empty levels at Γ, which may be a defect's, lie 4.44, 5.68, 5.07, 5.18 eV apart in the cells. It puts the six levels on each side of the gap 1.15 eV further apart, on average, than r²SCAN does.", "Tauc's line is fitted to the cells' mean r²SCAN spectrum of independent electrons, raised by that much, where α is 30,000 to 200,000 cm⁻¹. α first reaches 10,000 cm⁻¹ at 6.00 eV and 100,000 cm⁻¹ at 7.30 eV.", "The cells' own indices are 1.597, 1.627, 1.647, 1.609, and those cells' mean density is 2.759 g/cm³."]}, "run_times": ["melt and quench on the learned potential PET-MAD-S 1.6 (with VASP's single points, to correct its pressure), 6 runs (98 to 103 atoms): 5,312 to 6,212 s each on 4 vCPUs (AMD EPYC).", "r²SCAN+rVV10 relaxation in VASP, 6 runs (98 to 103 atoms): 256 to 1,857 s each on 16 vCPUs (AMD EPYC, Intel Xeon).", "r²SCAN response to a field in VASP, 4 runs (98 to 103 atoms): 948 to 2,265 s each on 16 vCPUs (AMD EPYC, Intel Xeon).", "r²SCAN+rVV10 force constants in VASP, 4 runs (98 to 103 atoms): 544 to 1,106 s each on 16 vCPUs (AMD EPYC).", "r²SCAN+rVV10 elastic constants in VASP, 6 runs (98 to 103 atoms): 756 to 1,335 s each on 16 vCPUs (AMD EPYC, Intel Xeon).", "HSE06 levels in VASP, 4 runs (98 to 103 atoms): 191 to 234 s each on 16 vCPUs (AMD EPYC, Intel Xeon).", "r²SCAN optical spectrum in VASP, 4 runs (98 to 103 atoms): 519 to 629 s each on 16 vCPUs (AMD EPYC).", "r²SCAN response to a field in VASP (again, by damped steps, as the Born charges had missed their sum rule) (100 atoms): 3,150 s on 16 vCPUs (AMD EPYC)."]}